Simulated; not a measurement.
{"formula": "SmCuP2", "space_group": "I4/mmm", "property": "electric field gradients and quadrupole couplings", "method": {"name": "r²SCAN", "program": "our DFT code", "known_error": "In our tests on 74 crystals, 83 quadrupole couplings of various elements lay typically 10% from the measured ones, and within 25% four times in five, though small ones can be far off."}, "notes": ["The gradients are for atoms at rest. Vzz is the tensor's principal value of largest size. A coupling is the size of eQVzz/h, for the isotope's tabulated quadrupole moment Q (Stone, IAEA, INDC(NDS)-0833, 2021). A site's number counts its element's sites in the structure's order.", "In our tests on five metals of lanthanides with 4f in the core, each relaxed in both codes, our DFT code's and VASP's gradients at atoms other than the lanthanide and Pt differed by up to a quarter, and small ones and their asymmetries by more.", "Any hyperfine field from the 4f moments of Sm is left out.", "The remaining notes are on the crystal's structure and ground state.", "A real form can lie above another if it is made at high pressure or temperature. DFT can also misrank two forms, as r²SCAN puts rutile above anatase, and hcp Co above bcc.", "Sm is calculated as trivalent, with its 4f electrons held in the core, so their moment and levels are left out. Its PAW file is pslibrary's, regenerated with an added f projector that was set by agreement with VASP."], "caution": "Some of these results are doubtful; see the notes after them.", "values": {"sites": {"Sm": {"Vzz_1e21_V_per_m2": null}, "Cu": {"Vzz_1e21_V_per_m2": 0.85, "asymmetry": 0.0, "Vzz_axis": "along c", "isotope": "63Cu", "quadrupole_coupling_size_MHz": 4.52, "highest_NQR_line_MHz": 2.26}, "P1": {"Vzz_1e21_V_per_m2": -13.6, "asymmetry": 0.22}, "P2": {"Vzz_1e21_V_per_m2": 0.33, "asymmetry": 0.0}}}, "structure": {"cell": {"a": 3.766, "c": 19.848}, "sites": [["Sm", "4e", 0, 0, 0.116], ["Cu", "4d", 0, 0.5, 0.25], ["P", "4c", 0, 0.5, 0], ["P", "4e", 0, 0, 0.3232]], "relaxed_in": "r²SCAN", "starting_structure": "a calculated one from the Materials Project"}, "ground_state": {"method": "r²SCAN", "program": "our DFT code", "energy_above_hull_meV_per_atom": 37, "magnetic_order_without_4f_moments": "none"}, "notes_on_the_results": {"notes": ["In 10²¹ V/m², Vzz comes out as +2.23 (asymmetry 0.00) at Sm. That isn't given as a value, since the 4f electrons are frozen as a round shell, which leaves out their own gradient.", "By Löwdin's projections, Cu's d orbitals hold 9.71 electrons, and dxy + dx²−y² − (dxz + dyz)/2 − dz² is +0.04, with z along the axis of Vzz. These counts move charge from anions to cations, so they compare only between sites with like neighbours, and to about 0.03 electron. A positive imbalance makes Vzz more positive, but uneven p orbitals, which aren't counted, often outweigh it.", "At P1 and P2, a coarser mesh of k-points may change the gradient by up to a quarter, or by 0.04 × 10²¹ V/m² where it is small.", "The remaining notes are on the crystal's structure and ground state.", "The crystal lies 37 meV per atom above another structure of this formula, one built by analogy in space group Pnma."]}, "run_times": {"this_property": ["Our DFT code, r²SCAN single point with electric field gradients (8 atoms, 3,125 k-points): 16 s on 16 vCPUs (AMD EPYC).", "Our DFT code, r²SCAN single point with electric field gradients (8 atoms, 1,600 k-points): 40 s on 4 vCPUs (AMD EPYC).", "Our DFT code, r²SCAN single point (8 atoms, 675 k-points): 18 s on 4 vCPUs (AMD EPYC).", "Together these used 8.1 vCPU-minutes."]}}